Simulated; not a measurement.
{"formula": "Cu2HfTe2S", "space_group": "C2/m", "property": "point defect", "of": {"defect": "interstitial H"}, "method": {"name": "HSE06 supercell at one k-point, with the atoms held where r²SCAN left them after a search in PBEsol, and corrected for its size", "program": "VASP 6.6.1, with our DFT code for the band gap and the permittivities, our DFT code for the step to the valence-band top, and pydefect 0.10.1 for the correction", "known_error": "Hydrogen's levels were 0.09 eV from measured ones on average in eight semiconductors; those tests had no host whose gap r²SCAN closes. Any check of this hybrid's levels against measurement, here or in the notes, used r²SCAN's step from the supercell's highest filled level to the valence-band top. None was repeated with the hybrid's own step, which is used here. That step is calculated in our DFT code, and is taken to be the same in VASP."}, "notes": ["Only its likeliest places were calculated, so a lower one may have been missed. Only the nearest neighbours are listed, so longer bonds may be left out.", "The remaining notes are on the crystal's structure and ground state.", "r²SCAN puts Cu's and Ag's filled d levels too high, so such a compound's gap is typically 0.6 to 1.1 eV too narrow, and can close."], "caution": "Some of these results are doubtful; see the notes after them.", "values": {"host_band_gap_eV": 0.4, "stable_charges": [1, 0, -1], "transition_levels": [{"charges": "+1/0", "above_valence_band_eV": 0.21, "below_conduction_band_eV": 0.19}, {"charges": "0/-1", "above_valence_band_eV": 0.36, "below_conduction_band_eV": 0.04}]}, "structure": {"cell": {"a": 20.422, "b": 3.977, "c": 7.238, "beta": 103.85}, "sites": [["Cu", "4i", 0.0536, 0, 0.1445], ["Cu", "4i", 0.2872, 0, 0.5806], ["Hf", "4i", 0.3565, 0, 0.9692], ["Te", "4i", 0.0689, 0, 0.7899], ["Te", "4i", 0.2511, 0, 0.2164], ["S", "4i", 0.403, 0, 0.6972]], "relaxed_in": "r²SCAN", "starting_structure": "a calculated one from the Open Quantum Materials Database"}, "ground_state": {"method": "r²SCAN", "program": "our DFT code", "energy_above_hull_meV_per_atom": 53, "magnetic_order": "none"}, "notes_on_the_results": {"notes": ["Charges from +1 to −1 were calculated, in a supercell of 48 atoms whose images lie 10.8 Å apart. There, at one mean-value k-point, away from Γ, VASP relaxed twelve defect structures with PBEsol, and then, with r²SCAN, the best at each charge that the defect held. A relaxation stops, often at its first step in the second functional, once it is predicted to gain under 4 meV more in the first or 8 meV in the second, and that gain is counted. One that runs out of steps may have up to 50 meV left. The size correction (after Kumagai and Oba) uses a static permittivity of 10 to 26 by axis, from our DFT code's perturbation theory with r²SCAN. That functional gives this crystal a direct gap of only 0.38 eV, so the permittivity is a rough one, from a coarse k-mesh that avoids the points of high symmetry.", "VASP then ran HSE06 on three of the defect's structures and on the perfect cell, with the atoms held. Those are the states that were stable in r²SCAN or might become so, and the hybrid hasn't tested any other charge. The valence-band top is the perfect cell's highest level, moved by HSE06's own step from its k-point to the true top, and the gap of 0.4 eV is HSE06's by our DFT code. Spin–orbit coupling is left out, and may narrow that gap by up to a few tenths of an eV. The step from the perfect cell's highest filled level to the valence-band top is 0.65 eV, by two HSE06 runs in our DFT code on r²SCAN's structures: the perfect supercell at its one k-point, and the crystal's own cell on a k-mesh. Having only one k-point shifts that level, usually downwards through the exact exchange, and counting the step from it cancels that error.", "As the Fermi level rises through the gap, the defect's charge goes from +1 to 0, then −1. (+1/0) lies 0.21 eV above the valence-band top and 0.19 eV below the conduction-band bottom. (0/−1) lies 0.36 eV above the valence-band top and 0.04 eV below the conduction-band bottom.", "Counting from the valence-band top, the study from r²SCAN's energies, in the same gap, has (+1/0) at 0.18 eV.", "At a charge of +1, it has 2 Te at 1.96 to 2.09 Å and 1 Hf at 2.05 Å. At a charge of 0, with one unpaired electron and 61% of the atoms' spin on three Cu, one H and one Te, it has 3 Cu at 1.66 to 1.87 Å. At a charge of −1, it has 3 Cu at 1.72 to 1.84 Å.", "The charge 0 is stable by only 0.07 eV, which is within this method's error, so it may not be stable at all. The level (0/−1) lies so near the conduction-band bottom that the charge −1 may not be stable."]}, "run_times": {"this_property": ["Our DFT code, r²SCAN single point, 2 runs (12 atoms): 11 s (36 k-points) and 32 s (150 k-points) on 4 vCPUs (Intel Xeon).", "Our DFT code, r²SCAN single point with band energies, 2 runs (12 atoms, 96 k-points): 9 s (bands at 31 k-points) and 17 s (bands at 138 k-points) on 16 vCPUs (Intel Xeon).", "Our DFT code, r²SCAN single point with band energies, 4 runs (12 atoms): from 24 s (96 k-points, bands at 13 k-points) to 30 s (96 k-points, bands at 26 k-points) on 4 vCPUs (Intel Xeon), summing to 1.8 min.", "Our DFT code, HSE06 single point with band energies, 3 runs (12 atoms, 80 k-points): from 5.5 min (bands at 2 k-points) to 8.9 min (bands at 10 k-points) on 16 vCPUs (Intel Xeon), summing to 21 min.", "Our DFT code, HSE06 single point (12 atoms, 80 k-points): 3.6 min on 16 vCPUs (Intel Xeon).", "Our DFT code, r²SCAN DFPT permittivity and Born charges with their ground state (12 atoms, 36 k-points): 6.4 min on 16 vCPUs (Intel Xeon).", "Our DFT code, r²SCAN DFPT Γ-point phonons with their ground state (12 atoms, 36 k-points): 25 min on 16 vCPUs (Intel Xeon).", "pydefect, finite-size charge corrections, 14 runs: 2 to 4 s each on 4 vCPUs (AMD EPYC), summing to 40 s.", "Our DFT code, HSE06 single point of the perfect supercell for the step to the valence-band top (48 atoms, 1 k-point): 38 s on 16 vCPUs (Intel Xeon).", "Our DFT code, HSE06 single point with band edges for the step to the valence-band top (12 atoms, 84 k-points): 58 s on 16 vCPUs (Intel Xeon).", "Its runs, timed or not, include those on the perfect crystal, and the semilocal search for the defect's structures."]}}